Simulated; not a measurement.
{"material": "amorphous Ga₀.₇Y₀.₃O₁.₅ on GaAs", "family": "amorphous insulators on silicon, germanium and other cubic channels", "design": {"channel": "GaAs", "host": "Ga", "guest": "Y", "share": 0.3, "nitrogen": 0}, "what": "one periodic stack of amorphous Ga₀.₇Y₀.₃O₁.₅ and GaAs(001), with two interfaces", "formula": "Ga90Y18As40O102", "method": "A stack is periodic, with two abrupt interfaces on GaAs(001), and has no native oxide, interlayer, hydrogen or fixed charge. Both of the channel's faces end in Ga. The insulator has just enough extra anions to take the electrons of the faces' cut bonds. The insulator was melted and quenched between the faces by the learned potential PET-MAD, with every mass set to 25 u, under restraints that keep the channel whole, its back bonds free of anions, the anions apart and the film unpolarised. Then r²SCAN relaxed it for up to about eight steps at one k-point, with the channel's inner planes held, and lined up the two sides by the potentials at their atoms. The insulator's edges are medians over 6 cells of the glass alone, which PET-MAD quenched and r²SCAN relaxed. They are from PBE0 with 1/ε∞ of exact exchange, in one snapshot of PET-MAD's zero-point and 300 K vibrations. The channel's edges are HSE06's at r²SCAN's lattice, with the valence edge raised as spin–orbit coupling raises r²SCAN's. The code is our DFT code, but for the channel's lattice and spin–orbit shift and the glass's ε∞, which are VASP's.", "check_against_measurements": {"summary": "This method failed its check, against internal photoemission from one group on 12 channels and photoemission from seven groups on silicon. Between channels, a change in the insulator's conduction edge over the channel's valence edge was 0.68 eV off (root mean square), where 0.5 was allowed and predicting no change gives 0.70. A change of insulator was 0.69 eV off for electrons, against 0.64, and 0.87 for holes, against 0.92. Without silica, both were about twice as far off as predicting no change. Against internal photoemission, the conduction edges of insulators other than silica lay 0.5 eV too low on silicon, on average, and 0.5 eV too high on germanium. Barriers for holes were 0.7 eV too high on average, and Al₂O₃'s and HfO₂'s on silicon 0.9 to 2.3 eV too high. Nine of the alloy channels weren't compared, SiGe among them. The channel's gap, which the barrier for electrons subtracts, is unchecked, as are the density, the permittivity and the bonds.", "properties": {}}, "caveats": ["The potential feels no long-range field, and it sets where the ions near the interface end up, and so the interface's dipole. Melting eight pairs again in r²SCAN moved their mean barriers by up to 0.7 eV, and the standard errors leave that out.", "A stack has a gap if r²SCAN gives it over 0.3 eV at its one k-point. The others are averaged in, and the mean is unsound if they are the majority.", "By our own rule, a cell is partly crystallised if its cations' strongest Bragg peak is over half a perfect crystal's. Glassy ones have 0.15 to 0.4 of it, and some lie between.", "The hybrid's gaps of these glasses can miss those of real films by about 2 eV either way. Silica's is 9.9 eV against a measured 8.9 (Afanas'ev and Stesmans, 2000)."], "this_stack": {"electron_barrier_ev": 1.152, "hole_barrier_ev": 2.827, "r2scan_gap_at_one_k_point_ev": 1.355}, "mean_of_all_stacks": {"electron_barrier_ev": 0.783, "hole_barrier_ev": 3.196, "percent_with_a_gap": 100.0}, "partly_crystallised": false, "strongest_bragg_peak_of_the_cations": 0.191, "mean_atom_of_the_channel_faces": {"bonds_to_insulator_anions": 2.0, "bonds_to_insulator_cations": 0.125, "bonds_along_the_face": 0.0, "share_with_under_four_bonds": 0.062}, "largest_force_left_ev_angstrom": 0.252, "quench_ps": 13.8, "structure_from_learned_potential": {"lattice_angstrom": [[11.336, 0.0, 0.0], [0.0, 11.336, 0.0], [0.0, 0.0, 33.803]], "sites_fractional": [["Ga", 0.9695, 0.9974, 0.4256], ["Ga", 0.2816, 0.2739, 0.4198], ["Ga", 0.0137, 0.5239, 0.4205], ["Ga", 0.2374, 0.7308, 0.4145], ["Ga", 0.5157, 0.0145, 0.4215], ["Ga", 0.7278, 0.2242, 0.4353], ["Ga", 0.478, 0.4822, 0.4218], ["Ga", 0.7613, 0.7873, 0.4213], ["As", 0.1258, 0.3775, 0.3802], ["As", 0.3773, 0.1248, 0.379], ["As", 0.121, 0.8826, 0.3782], ["As", 0.3773, 0.6187, 0.3755], ["As", 0.6278, 0.3688, 0.3851], ["As", 0.8619, 0.1292, 0.3811], ["As", 0.624, 0.8831, 0.3763], ["As", 0.8689, 0.6335, 0.3809], ["Ga", 0.9964, 0.25, 0.3382], ["Ga", 0.2484, 0.9991, 0.336], ["Ga", 0.0011, 0.7521, 0.3366], ["Ga", 0.2477, 0.4975, 0.3348], ["Ga", 0.5054, 0.2519, 0.3376], ["Ga", 0.7511, 0.0045, 0.3351], ["Ga", 0.5003, 0.7511, 0.3354], ["Ga", 0.7479, 0.4989, 0.3392], ["As", 0.125, 0.125, 0.2934], ["As", 0.375, 0.375, 0.2934], ["As", 0.125, 0.625, 0.2934], ["As", 0.375, 0.875, 0.2934], ["As", 0.625, 0.125, 0.2934], ["As", 0.875, 0.375, 0.2934], ["As", 0.625, 0.625, 0.2934], ["As", 0.875, 0.875, 0.2934], ["Ga", 0.0, 0.0, 0.2515], ["Ga", 0.25, 0.25, 0.2515], ["Ga", 0.0, 0.5, 0.2515], ["Ga", 0.25, 0.75, 0.2515], ["Ga", 0.5, 0.0, 0.2515], ["Ga", 0.75, 0.25, 0.2515], ["Ga", 0.5, 0.5, 0.2515], ["Ga", 0.75, 0.75, 0.2515], ["As", 0.125, 0.375, 0.2096], ["As", 0.375, 0.125, 0.2096], ["As", 0.125, 0.875, 0.2096], ["As", 0.375, 0.625, 0.2096], ["As", 0.625, 0.375, 0.2096], ["As", 0.875, 0.125, 0.2096], ["As", 0.625, 0.875, 0.2096], ["As", 0.875, 0.625, 0.2096], ["Ga", 0.0, 0.25, 0.1677], ["Ga", 0.25, 0.0, 0.1677], ["Ga", 0.0, 0.75, 0.1677], ["Ga", 0.25, 0.5, 0.1677], ["Ga", 0.5, 0.25, 0.1677], ["Ga", 0.75, 0.0, 0.1677], ["Ga", 0.5, 0.75, 0.1677], ["Ga", 0.75, 0.5, 0.1677], ["As", 0.125, 0.125, 0.1258], ["As", 0.375, 0.375, 0.1258], ["As", 0.125, 0.625, 0.1258], ["As", 0.375, 0.875, 0.1258], ["As", 0.625, 0.125, 0.1258], ["As", 0.875, 0.375, 0.1258], ["As", 0.625, 0.625, 0.1258], ["As", 0.875, 0.875, 0.1258], ["Ga", 0.0023, 0.9984, 0.0845], ["Ga", 0.2483, 0.2522, 0.0836], ["Ga", 0.0019, 0.5001, 0.0833], ["Ga", 0.2548, 0.745, 0.0823], ["Ga", 0.5049, 0.998, 0.0841], ["Ga", 0.7561, 0.2446, 0.0837], ["Ga", 0.4983, 0.5023, 0.0838], ["Ga", 0.754, 0.7496, 0.0851], ["As", 0.1345, 0.3846, 0.0399], ["As", 0.3728, 0.1192, 0.0416], ["As", 0.1255, 0.8731, 0.041], ["As", 0.3852, 0.6267, 0.0387], ["As", 0.6338, 0.3775, 0.0397], ["As", 0.8863, 0.1256, 0.0411], ["As", 0.641, 0.8842, 0.0453], ["As", 0.8768, 0.6267, 0.0434], ["Ga", 0.0252, 0.2422, 0.0014], ["Ga", 0.2312, 0.0101, 0.9995], ["Ga", 0.9844, 0.767, 0.0], ["Ga", 0.2746, 0.4919, 0.9951], ["Ga", 0.4652, 0.2844, 0.0111], ["Ga", 0.7779, 0.983, 0.9997], ["Ga", 0.5298, 0.7556, 0.0032], ["Ga", 0.7301, 0.5366, 0.9994], ["O", 0.0067, 0.1423, 0.4589], ["O", 0.4396, 0.7407, 0.9122], ["O", 0.6218, 0.8617, 0.6898], ["O", 0.4046, 0.5073, 0.7012], ["O", 0.1966, 0.7477, 0.7007], ["O", 0.6131, 0.4583, 0.5428], ["Y", 0.1992, 0.1418, 0.9196], ["Ga", 0.0668, 0.3919, 0.6663], ["Y", 0.8255, 0.6303, 0.6652], ["O", 0.599, 0.2556, 0.5818], ["O", 0.0468, 0.9309, 0.738], ["Ga", 0.7373, 0.9517, 0.6645], ["O", 0.2526, 0.9697, 0.9467], ["O", 0.3132, 0.2478, 0.6906], ["O", 0.3126, 0.7312, 0.4638], ["O", 0.1403, 0.1422, 0.981], ["O", 0.3904, 0.6, 0.5282], ["Y", 0.233, 0.5799, 0.7188], ["Ga", 0.477, 0.1201, 0.8763], ["O", 0.1899, 0.0223, 0.5273], ["O", 0.0143, 0.6955, 0.9527], ["Ga", 0.1258, 0.5812, 0.6085], ["O", 0.9473, 0.296, 0.957], ["O", 0.8773, 0.5348, 0.5455], ["O", 0.1903, 0.5011, 0.653], ["Y", 0.5764, 0.4458, 0.7208], ["O", 0.8469, 0.9893, 0.7031], ["Ga", 0.719, 0.9607, 0.8014], ["O", 0.2299, 0.5321, 0.9461], ["O", 0.6547, 0.7211, 0.544], ["Ga", 0.9592, 0.9386, 0.8616], ["O", 0.1074, 0.2556, 0.6356], ["O", 0.9126, 0.6991, 0.4891], ["O", 0.114, 0.4108, 0.7196], ["Y", 0.9433, 0.7934, 0.7734], ["O", 0.3448, 0.2285, 0.6101], ["Y", 0.7468, 0.2779, 0.9481], ["O", 0.2106, 0.6625, 0.8753], ["O", 0.4061, 0.474, 0.8763], ["Ga", 0.2069, 0.2837, 0.7328], ["Ga", 0.9647, 0.8792, 0.6915], ["Y", 0.3681, 0.4011, 0.6482], ["Y", 0.433, 0.1324, 0.7489], ["O", 0.0939, 0.2804, 0.8876], ["O", 0.5735, 0.352, 0.6552], ["O", 0.4123, 0.1463, 0.8281], ["O", 0.6449, 0.6646, 0.9793], ["Ga", 0.5649, 0.0464, 0.5018], ["O", 0.9596, 0.8799, 0.5594], ["Ga", 0.656, 0.2142, 0.6656], ["Y", 0.4543, 0.3609, 0.8129], ["Ga", 0.384, 0.8806, 0.9348], ["O", 0.648, 0.9455, 0.8497], ["O", 0.5288, 0.5482, 0.4685], ["Ga", 0.606, 0.4157, 0.6006], ["Ga", 0.8971, 0.4672, 0.5977], ["O", 0.649, 0.6054, 0.6922], ["O", 0.746, 0.2876, 0.7072], ["O", 0.3879, 0.3773, 0.9746], ["O", 0.0012, 0.6383, 0.8131], ["Y", 0.2435, 0.8338, 0.6479], ["O", 0.0037, 0.5277, 0.8936], ["O", 0.9236, 0.4583, 0.6555], ["O", 0.0854, 0.9294, 0.4638], ["O", 0.1266, 0.1198, 0.802], ["O", 0.7605, 0.1187, 0.7829], ["O", 0.4798, 0.9428, 0.4699], ["Ga", 0.1611, 0.6906, 0.8222], ["O", 0.5972, 0.3906, 0.9255], ["Y", 0.7908, 0.8398, 0.5112], ["O", 0.8221, 0.3365, 0.891], ["O", 0.7994, 0.2586, 0.4828], ["O", 0.6019, 0.1279, 0.4534], ["Ga", 0.9573, 0.2861, 0.4833], ["Ga", 0.6055, 0.8624, 0.7437], ["O", 0.8533, 0.0522, 0.8824], ["Ga", 0.3744, 0.6338, 0.8776], ["O", 0.9683, 0.4484, 0.4681], ["O", 0.3, 0.9962, 0.759], ["Y", 0.7932, 0.7139, 0.9332], ["O", 0.8048, 0.8211, 0.6371], ["O", 0.9302, 0.2368, 0.8178], ["O", 0.1036, 0.6564, 0.4387], ["O", 0.9194, 0.7317, 0.7116], ["O", 0.4596, 0.7246, 0.8373], ["O", 0.3812, 0.3396, 0.5304], ["O", 0.0974, 0.0373, 0.8742], ["O", 0.763, 0.5961, 0.8758], ["Y", 0.4285, 0.6835, 0.587], ["O", 0.8566, 0.8993, 0.4476], ["Ga", 0.4363, 0.3744, 0.9191], ["Ga", 0.9737, 0.3736, 0.9086], ["Ga", 0.1815, 0.0127, 0.7231], ["O", 0.7401, 0.8213, 0.7732], ["O", 0.2293, 0.9712, 0.5958], ["Ga", 0.2514, 0.6244, 0.5004], ["O", 0.672, 0.771, 0.4656], ["O", 0.4162, 0.8373, 0.5455], ["O", 0.317, 0.2924, 0.7712], ["O", 0.7349, 0.5256, 0.6063], ["O", 0.428, 0.9618, 0.8874], ["O", 0.0435, 0.8839, 0.6442], ["Ga", 0.714, 0.0041, 0.9058], ["Y", 0.9584, 0.1059, 0.7644], ["O", 0.5686, 0.9921, 0.7724], ["O", 0.1152, 0.6918, 0.5202], ["O", 0.4868, 0.7472, 0.7414], ["O", 0.8586, 0.8549, 0.9789], ["Ga", 0.0339, 0.2707, 0.5817], ["O", 0.6333, 0.3616, 0.8427], ["Ga", 0.4778, 0.4663, 0.5127], ["O", 0.125, 0.8457, 0.8175], ["O", 0.0636, 0.4459, 0.5852], ["Ga", 0.9985, 0.5628, 0.5096], ["O", 0.7167, 0.0906, 0.6343], ["O", 0.7955, 0.4914, 0.9534], ["Y", 0.7579, 0.2101, 0.843], ["O", 0.2721, 0.6318, 0.7869], ["O", 0.1037, 0.1598, 0.7244], ["Ga", 0.5322, 0.717, 0.6861], ["O", 0.9816, 0.1124, 0.5782], ["O", 0.6595, 0.8506, 0.9165], ["Y", 0.4975, 0.7487, 0.4898], ["Ga", 0.0554, 0.1847, 0.845], ["Ga", 0.5436, 0.8358, 0.8731], ["O", 0.5788, 0.1199, 0.7035], ["O", 0.2423, 0.2058, 0.4695], ["Ga", 0.7209, 0.5775, 0.5497], ["Ga", 0.9442, 0.8108, 0.6077], ["Ga", 0.4436, 0.2274, 0.567], ["O", 0.9006, 0.955, 0.8095], ["O", 0.2386, 0.6901, 0.6005], ["O", 0.7313, 0.0781, 0.9588], ["O", 0.4354, 0.8722, 0.9846], ["O", 0.6296, 0.147, 0.8933], ["O", 0.4675, 0.5022, 0.6056], ["Ga", 0.2434, 0.1605, 0.6477], ["O", 0.8703, 0.3085, 0.5863], ["O", 0.5072, 0.5179, 0.7802], ["Ga", 0.0824, 0.9909, 0.5692], ["O", 0.1745, 0.4827, 0.5019], ["O", 0.5619, 0.2817, 0.7645], ["O", 0.9167, 0.7863, 0.88], ["Ga", 0.6784, 0.1856, 0.7423], ["O", 0.6998, 0.0146, 0.5294], ["Ga", 0.1183, 0.6161, 0.921], ["Ga", 0.6931, 0.4504, 0.8832], ["Ga", 0.0505, 0.7762, 0.4767], ["Y", 0.252, 0.9933, 0.82], ["Y", 0.7722, 0.1482, 0.5732], ["Ga", 0.3303, 0.9692, 0.551], ["Ga", 0.14, 0.0815, 0.4812], ["Ga", 0.438, 0.6611, 0.7854], ["O", 0.3815, 0.2202, 0.9096], ["O", 0.4451, 0.0871, 0.5394], ["O", 0.0777, 0.2728, 0.5251], ["O", 0.3645, 0.3891, 0.4455], ["O", 0.4317, 0.7551, 0.6476], ["O", 0.974, 0.6518, 0.6154], ["Ga", 0.9168, 0.6309, 0.8591], ["O", 0.25, 0.0176, 0.6739], ["Ga", 0.2293, 0.333, 0.5056]]}, "structure_after_r2scan": {"lattice_angstrom": [[11.336, 0.0, 0.0], [0.0, 11.336, 0.0], [0.0, 0.0, 33.803]], "sites_fractional": [["Ga", 0.9651, 0.9961, 0.4251], ["Ga", 0.2883, 0.265, 0.4181], ["Ga", 0.02, 0.5198, 0.42], ["Ga", 0.2367, 0.7355, 0.4131], ["Ga", 0.5157, 0.0114, 0.4191], ["Ga", 0.7271, 0.2237, 0.4319], ["Ga", 0.4825, 0.4801, 0.4199], ["Ga", 0.7579, 0.7847, 0.4208], ["As", 0.1296, 0.3733, 0.3806], ["As", 0.3778, 0.1187, 0.3763], ["As", 0.1202, 0.8852, 0.3775], ["As", 0.3758, 0.6182, 0.3757], ["As", 0.6333, 0.372, 0.383], ["As", 0.8619, 0.1281, 0.3797], ["As", 0.6239, 0.8794, 0.3749], ["As", 0.8698, 0.6302, 0.3814], ["Ga", 0.9972, 0.2496, 0.3381], ["Ga", 0.2481, 0.9979, 0.3348], ["Ga", 0.9994, 0.7504, 0.3371], ["Ga", 0.2471, 0.4968, 0.3349], ["Ga", 0.5064, 0.2527, 0.3376], ["Ga", 0.7504, 0.0032, 0.3346], ["Ga", 0.4987, 0.7491, 0.3352], ["Ga", 0.7508, 0.4998, 0.3382], ["As", 0.125, 0.125, 0.2934], ["As", 0.375, 0.375, 0.2934], ["As", 0.125, 0.625, 0.2934], ["As", 0.375, 0.875, 0.2934], ["As", 0.625, 0.125, 0.2934], ["As", 0.875, 0.375, 0.2934], ["As", 0.625, 0.625, 0.2934], ["As", 0.875, 0.875, 0.2934], ["Ga", 0.0, 0.0, 0.2515], ["Ga", 0.25, 0.25, 0.2515], ["Ga", 0.0, 0.5, 0.2515], ["Ga", 0.25, 0.75, 0.2515], ["Ga", 0.5, 0.0, 0.2515], ["Ga", 0.75, 0.25, 0.2515], ["Ga", 0.5, 0.5, 0.2515], ["Ga", 0.75, 0.75, 0.2515], ["As", 0.125, 0.375, 0.2096], ["As", 0.375, 0.125, 0.2096], ["As", 0.125, 0.875, 0.2096], ["As", 0.375, 0.625, 0.2096], ["As", 0.625, 0.375, 0.2096], ["As", 0.875, 0.125, 0.2096], ["As", 0.625, 0.875, 0.2096], ["As", 0.875, 0.625, 0.2096], ["Ga", 0.0, 0.25, 0.1677], ["Ga", 0.25, 0.0, 0.1677], ["Ga", 0.0, 0.75, 0.1677], ["Ga", 0.25, 0.5, 0.1677], ["Ga", 0.5, 0.25, 0.1677], ["Ga", 0.75, 0.0, 0.1677], ["Ga", 0.5, 0.75, 0.1677], ["Ga", 0.75, 0.5, 0.1677], ["As", 0.125, 0.125, 0.1258], ["As", 0.375, 0.375, 0.1258], ["As", 0.125, 0.625, 0.1258], ["As", 0.375, 0.875, 0.1258], ["As", 0.625, 0.125, 0.1258], ["As", 0.875, 0.375, 0.1258], ["As", 0.625, 0.625, 0.1258], ["As", 0.875, 0.875, 0.1258], ["Ga", 0.0015, 0.9979, 0.084], ["Ga", 0.2474, 0.2518, 0.0831], ["Ga", 0.0011, 0.5, 0.083], ["Ga", 0.2522, 0.7456, 0.082], ["Ga", 0.5026, 0.9991, 0.084], ["Ga", 0.7545, 0.2447, 0.0835], ["Ga", 0.4951, 0.5038, 0.084], ["Ga", 0.7526, 0.7502, 0.0852], ["As", 0.131, 0.382, 0.0387], ["As", 0.3663, 0.1136, 0.0404], ["As", 0.1169, 0.867, 0.0397], ["As", 0.3807, 0.6254, 0.0382], ["As", 0.626, 0.374, 0.04], ["As", 0.8822, 0.1231, 0.0404], ["As", 0.6359, 0.8815, 0.0452], ["As", 0.8729, 0.6256, 0.0428], ["Ga", 0.0216, 0.2379, 0.0001], ["Ga", 0.2224, 0.0038, 0.9985], ["Ga", 0.9728, 0.7642, 0.9967], ["Ga", 0.2698, 0.4902, 0.994], ["Ga", 0.4574, 0.2795, 0.0103], ["Ga", 0.7714, 0.9797, 0.9994], ["Ga", 0.5234, 0.7542, 0.0026], ["Ga", 0.721, 0.5354, 0.0013], ["O", 0.0088, 0.138, 0.4583], ["O", 0.4222, 0.7209, 0.9112], ["O", 0.6263, 0.8153, 0.6832], ["O", 0.3963, 0.5074, 0.6978], ["O", 0.1781, 0.7317, 0.7014], ["O", 0.5952, 0.4621, 0.5424], ["Y", 0.1811, 0.1209, 0.9175], ["Ga", 0.0493, 0.3879, 0.662], ["Y", 0.7919, 0.6356, 0.6639], ["O", 0.5926, 0.2565, 0.5798], ["O", 0.02, 0.9213, 0.7361], ["Ga", 0.7133, 0.9375, 0.6604], ["O", 0.2334, 0.9508, 0.9462], ["O", 0.2849, 0.2408, 0.6861], ["O", 0.3013, 0.7352, 0.4642], ["O", 0.1326, 0.1351, 0.9789], ["O", 0.374, 0.5995, 0.5283], ["Y", 0.216, 0.5649, 0.7188], ["Ga", 0.4476, 0.0962, 0.878], ["O", 0.1844, 0.0171, 0.5275], ["O", 0.997, 0.6867, 0.9497], ["Ga", 0.1091, 0.5821, 0.6071], ["O", 0.9412, 0.29, 0.9556], ["O", 0.8512, 0.542, 0.5445], ["O", 0.1763, 0.4954, 0.6496], ["Y", 0.5721, 0.4066, 0.7217], ["O", 0.819, 0.9823, 0.7], ["Ga", 0.6985, 0.9321, 0.798], ["O", 0.2231, 0.5365, 0.9456], ["O", 0.6404, 0.7293, 0.5418], ["Ga", 0.932, 0.9201, 0.8613], ["O", 0.0973, 0.2539, 0.63], ["O", 0.9031, 0.7073, 0.4851], ["O", 0.0921, 0.404, 0.7154], ["Y", 0.9329, 0.7744, 0.7719], ["O", 0.3391, 0.2217, 0.608], ["Y", 0.7412, 0.2865, 0.9525], ["O", 0.1945, 0.6443, 0.8731], ["O", 0.3862, 0.4487, 0.8758], ["Ga", 0.1744, 0.272, 0.7292], ["Ga", 0.9384, 0.8739, 0.6897], ["Y", 0.3497, 0.3897, 0.646], ["Y", 0.3893, 0.1203, 0.7316], ["O", 0.0769, 0.2591, 0.8843], ["O", 0.5581, 0.339, 0.6539], ["O", 0.3675, 0.1321, 0.8333], ["O", 0.6368, 0.6601, 0.9789], ["Ga", 0.5589, 0.0502, 0.4989], ["O", 0.9618, 0.8772, 0.5581], ["Ga", 0.635, 0.1954, 0.663], ["Y", 0.4269, 0.3218, 0.8102], ["Ga", 0.3645, 0.8609, 0.9337], ["O", 0.6061, 0.918, 0.8406], ["O", 0.5113, 0.5533, 0.4676], ["Ga", 0.5902, 0.4137, 0.6007], ["Ga", 0.8809, 0.472, 0.5961], ["O", 0.6331, 0.5701, 0.6937], ["O", 0.7105, 0.2469, 0.7103], ["O", 0.3803, 0.3732, 0.974], ["O", 0.9864, 0.6169, 0.8113], ["Y", 0.2304, 0.8268, 0.6523], ["O", 0.9912, 0.5104, 0.892], ["O", 0.9057, 0.4554, 0.6525], ["O", 0.081, 0.9217, 0.4633], ["O", 0.1003, 0.0982, 0.7986], ["O", 0.7355, 0.094, 0.7837], ["O", 0.4753, 0.943, 0.4681], ["Ga", 0.1482, 0.667, 0.82], ["O", 0.5849, 0.3716, 0.9226], ["Y", 0.7799, 0.8438, 0.5094], ["O", 0.8047, 0.3181, 0.8906], ["O", 0.8008, 0.2602, 0.4785], ["O", 0.6034, 0.1243, 0.4497], ["Ga", 0.9582, 0.283, 0.4814], ["Ga", 0.6, 0.827, 0.736], ["O", 0.8247, 0.0293, 0.8812], ["Ga", 0.357, 0.6086, 0.8784], ["O", 0.9695, 0.4499, 0.4685], ["O", 0.2773, 0.9846, 0.7569], ["Y", 0.7785, 0.7006, 0.9316], ["O", 0.7947, 0.8193, 0.631], ["O", 0.9061, 0.2153, 0.8172], ["O", 0.1, 0.6599, 0.4346], ["O", 0.8998, 0.7244, 0.7084], ["O", 0.4447, 0.6906, 0.8369], ["O", 0.3738, 0.3366, 0.5296], ["O", 0.0726, 0.0147, 0.8716], ["O", 0.7477, 0.5723, 0.8737], ["Y", 0.4031, 0.6805, 0.5879], ["O", 0.8453, 0.9052, 0.4457], ["Ga", 0.4227, 0.3541, 0.919], ["Ga", 0.9604, 0.3551, 0.9053], ["Ga", 0.1526, 0.0053, 0.7236], ["O", 0.7284, 0.7954, 0.7693], ["O", 0.218, 0.998, 0.5996], ["Ga", 0.2445, 0.6082, 0.4943], ["O", 0.6628, 0.7702, 0.4643], ["O", 0.401, 0.8397, 0.5489], ["O", 0.2894, 0.2739, 0.7656], ["O", 0.7148, 0.528, 0.6059], ["O", 0.4008, 0.937, 0.8851], ["O", 0.0317, 0.8805, 0.6448], ["Ga", 0.6924, 0.9938, 0.9109], ["Y", 0.9274, 0.0916, 0.7636], ["O", 0.5666, 0.9726, 0.7576], ["O", 0.1028, 0.6592, 0.5161], ["O", 0.4751, 0.7176, 0.7417], ["O", 0.8474, 0.8522, 0.9754], ["Ga", 0.0228, 0.2769, 0.5778], ["O", 0.6129, 0.3349, 0.839], ["Ga", 0.4628, 0.4676, 0.5113], ["O", 0.1168, 0.8202, 0.81], ["O", 0.0487, 0.4514, 0.5804], ["Ga", 0.9628, 0.568, 0.5075], ["O", 0.7031, 0.0796, 0.6302], ["O", 0.7816, 0.4831, 0.9552], ["Y", 0.7346, 0.1827, 0.8434], ["O", 0.2586, 0.6026, 0.7849], ["O", 0.0712, 0.1497, 0.7215], ["Ga", 0.4898, 0.6517, 0.6888], ["O", 0.9695, 0.1177, 0.5724], ["O", 0.6443, 0.8373, 0.9131], ["Y", 0.4873, 0.7515, 0.4909], ["Ga", 0.0343, 0.1622, 0.8426], ["Ga", 0.5229, 0.8144, 0.8712], ["O", 0.5413, 0.0943, 0.692], ["O", 0.245, 0.193, 0.4671], ["Ga", 0.6963, 0.5842, 0.551], ["Ga", 0.9392, 0.8076, 0.6062], ["Ga", 0.4384, 0.2266, 0.5654], ["O", 0.8817, 0.9314, 0.8082], ["O", 0.2142, 0.7, 0.6002], ["O", 0.7177, 0.0766, 0.9593], ["O", 0.4333, 0.8691, 0.9809], ["O", 0.6015, 0.1177, 0.8904], ["O", 0.4491, 0.4968, 0.6053], ["Ga", 0.227, 0.1407, 0.6403], ["O", 0.8591, 0.3135, 0.5817], ["O", 0.4888, 0.481, 0.7773], ["Ga", 0.0724, 0.9968, 0.5686], ["O", 0.2163, 0.4614, 0.4769], ["O", 0.5242, 0.2348, 0.7607], ["O", 0.8978, 0.7652, 0.8774], ["Ga", 0.6371, 0.1243, 0.7404], ["O", 0.6934, 0.0187, 0.5268], ["Ga", 0.1022, 0.604, 0.9197], ["Ga", 0.674, 0.4269, 0.8785], ["Ga", 0.0514, 0.7679, 0.4756], ["Y", 0.2316, 0.9768, 0.8179], ["Y", 0.7633, 0.1482, 0.5718], ["Ga", 0.3241, 0.9766, 0.5535], ["Ga", 0.142, 0.0705, 0.4794], ["Ga", 0.4275, 0.6276, 0.7858], ["O", 0.3627, 0.2003, 0.9132], ["O", 0.4395, 0.0878, 0.5372], ["O", 0.0782, 0.28, 0.5225], ["O", 0.4044, 0.3527, 0.4389], ["O", 0.4089, 0.7317, 0.6508], ["O", 0.9568, 0.6475, 0.613], ["Ga", 0.901, 0.6098, 0.8574], ["O", 0.2416, 0.0135, 0.6773], ["Ga", 0.2296, 0.3234, 0.5019]]}, "definitions": "The barrier for holes is the channel's valence edge less the insulator's, and that for electrons is the insulator's conduction edge less the channel's. By our own rule, the glass's valence edge passes over one filled level for every 20 anions, which in oxides usually puts it 0.2 to 0.7 eV under the highest, and with nitrogen can put it further. Its conduction edge passes over up to as many empty levels that are spread over fewer than ten atoms.", "run_times": ["r²SCAN and HSE06 on the channel's crystal in our DFT code (8 atoms): 46 s on 16 vCPUs (Intel Xeon).", "melt, quench and vibrations of the glass with PET-MAD, 6 runs (115 atoms): 2,493 to 2,581 s each on 4 vCPUs (AMD EPYC).", "r²SCAN relaxation of the glass in our DFT code, 6 runs (115 atoms): 159 to 598 s each on 16 vCPUs (AMD EPYC, Intel Xeon).", "levels of the glass in our DFT code, once with HSE06 and twice with dielectric-dependent PBE0, 6 runs (115 atoms): 374 to 650 s each on 16 vCPUs (AMD EPYC).", "melt and quench of the insulator on the channel with PET-MAD, 10 runs (250 atoms): 630 to 1,805 s each on 16 vCPUs (AMD EPYC, Intel Xeon).", "r²SCAN relaxation of the stack in our DFT code, 10 runs (250 atoms): 332 to 752 s each on 16 vCPUs (AMD EPYC, Intel Xeon)."]}